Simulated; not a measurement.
{"formula": "CeMoF6", "space_group": "P312", "property": "band gap", "method": {"name": "HSE06, without phonons or spin–orbit coupling", "program": "dft", "known_error": "In our one test on a magnet of a 4d or 5d metal HSE06's gap was about 2 eV wider than the measured one, and in 44 magnetic insulators of 3d metals it missed by 0.7 eV on average."}, "notes": ["The least direct gap is taken within one spin.", "Excitations within a partly filled d shell can absorb light far below this gap.", "An atomic sphere holds only a third to three quarters of a 4d or 5d ion's spin.", "The remaining notes are on the crystal's structure and ground state.", "The gap in r²SCAN+U may be too narrow, but a U on Mo or W can also open a gap in a crystal that is really a metal.", "r²SCAN+U can choose the wrong magnetic order, or give one to a crystal that really has none."], "caution": "The crystal's structure or ground state is in some doubt; see the notes after the results.", "structure": {"cell": {"a": 5.355, "c": 5.349}, "sites": [["Ce", "1a", 0, 0, 0], ["Mo", "1d", "1/3", "2/3", 0.5], ["F", "6l", 0.0324, 0.358, 0.2638]], "relaxed_in": "r²SCAN+U (U = 1 eV on Ce and 2.7 eV on Mo)", "starting_structure": "a calculated one from the Alexandria database"}, "values": {"band_gap_eV": 4.5, "gap_type": "between opposite spins", "valence_top_at": "A", "conduction_bottom_at": "M", "least_direct_gap_eV": 4.6, "least_direct_gap_at": "L", "sizes_of_the_largest_moments_within_atomic_spheres_μB": {"Mo": 1.76, "Ce": 0.94}}, "ground_state": {"method": "r²SCAN+U", "program": "dft", "energy_above_hull_meV_per_atom": 80, "band_gap_eV": 2.22, "magnetic_order": "ferromagnetic"}, "notes_on_the_results": {"notes": ["The valence top is in the majority spin, and the conduction bottom in the other.", "HSE06 was started in more than one way, since it can stay in whichever state of an open shell it begins with.", "The run that is given began from a filling of the orbitals that a search in PBEsol+U had found, with a U on the d or f orbitals in its semilocal first stage alone.", "It ends 26 meV per atom below the state that HSE06 reaches from r²SCAN+U's moments alone, on the same structure.", "The remaining notes are on the crystal's structure and ground state.", "The crystal's relaxation moved far from the starting structure.", "The crystal's relaxation began in space group C2 with 8 atoms in the primitive cell, and ended within 0.03 Å of the higher symmetry of space group P312."]}, "run_times": {"this_property": ["HSE06 single point with band energies, with its SCF unconverged (8 atoms, 4×4×4 k-mesh, bands at 1 k-point, spin-polarised): 40 s on 16 vCPUs (Intel Xeon).", "HSE06 single point with band energies, 3 runs (8 atoms, 4×4×4 k-mesh, bands at 1 k-point, spin-polarised): 2.0 to 4.1 min each on 16 vCPUs (Intel Xeon), summing to 8.6 min.", "PBEsol+U single point (8 atoms, 3×3×3 k-mesh, spin-polarised): 34 s on 4 vCPUs (Intel Xeon).", "PBEsol+U single point (8 atoms, 3×3×3 k-mesh, spin-polarised): 4 s on 16 vCPUs (Intel Xeon).", "PBEsol+U search for the lowest filling of the orbitals (8 atoms, 3×3×3 k-mesh, spin-polarised, light settings): 73 s on 4 vCPUs (Intel Xeon).", "Together these used 2.6 vCPU-hours."]}}